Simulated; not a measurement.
{"formula": "SbTe2", "space_group": "Cmce", "property": "orbital make-up of the electronic states", "method": {"name": "r²SCAN+rVV10, with Löwdin's projections of the states", "program": "our DFT code", "known_error": "In our tests on 61 crystals, our DFT code and VASP agreed within 0.05 eV on a centre and 1 point on a share nine times in ten, but another choice of orbitals often changes a share by 10 to 60% of itself, and typically moves a centre by 0.1 eV, or by 0.3 for an early metal's d and 0.7 for a metal's p."}, "notes": ["Our DFT code projects the states on free atoms' orbitals, made orthogonal by Löwdin's method, and our own script averages over energy, so counts and shares are approximate.", "A shell's centre is the mean energy of the middle 80% of its filled states, over all its element's atoms, and its marks are the means around their 10% and 90% points. Its count includes its share of the bonds, so a formally empty shell has one too.", "Energies are from the Fermi level, and states are counted down to −17 eV. A shell may have gaps between its marks, so its centre is a mean and needn't be a level. Weight in a distant band can pull a mark far out, and the centre too.", "Densities of states are of both spins, and are converged to about 5%, except beside narrow peaks and in dips. Those at the Fermi level are averaged over about 0.1 eV, so beside a steep edge they take in its tail.", "The rest of the states lies in shells that aren't named, such as most elements' outer s, or in no orbital, as between the atoms.", "These states are calculated without spin–orbit coupling, which would split Sb 5p and Te 5p."], "values": {"filled_shells": {"Sb 5s": {"electrons_per_atom": 1.9, "centre_eV": -9.11, "lower_mark_eV": -12.5, "upper_mark_eV": -2.9}, "Sb 5p": {"electrons_per_atom": 2.8, "centre_eV": null, "lower_mark_eV": null, "upper_mark_eV": -1.5}, "Te 5s": {"electrons_per_atom": 1.9, "centre_eV": -11.06, "lower_mark_eV": -12.6, "upper_mark_eV": -6.5}, "Te 5p": {"electrons_per_atom": 4.2, "centre_eV": -2.62, "lower_mark_eV": -6.0, "upper_mark_eV": -0.6}}, "states_at_the_fermi_level_per_eV_per_atom": 0.49, "mean_states_per_eV_per_atom_in_ranges_from_the_fermi_level": {"−1.5 to 0 eV": 0.7, "−0.3 to 0 eV": 0.57, "0 to 0.3 eV": 0.48, "0 to 1.5 eV": 0.27}, "shares_at_the_fermi_level_percent": {"Te 5p": 78, "Sb 5s": 9, "Sb 5p": 8, "Te 5s": 3, "the rest": 3}, "states_at_the_fermi_level_per_eV_per_atom_of_its_element": {"Sb 5s": 0.14, "Sb 5p": 0.12, "Te 5s": 0.019, "Te 5p": 0.57}}, "structure": {"cell": {"a": 4.493, "b": 6.891, "c": 12.194}, "sites": [["Sb", "4a", 0, 0, 0], ["Te", "8f", 0, 0.1434, 0.3529]], "relaxed_in": "r²SCAN+rVV10", "starting_structure": "a calculated one from the Alexandria database"}, "ground_state": {"method": "r²SCAN+rVV10", "program": "our DFT code", "energy_above_hull_meV_per_atom": 68, "magnetic_order": "none"}, "notes_on_the_results": {"notes": ["Part of Sb 5p lies far down, among the s bands, which pull its lower mark down to −9.6 eV, and can pull its centre too, which comes out at −3.92 eV, so neither is given as a value.", "Within 1.5 eV of the Fermi level the density of states, per eV and atom and averaged over about 0.1 eV, is highest (0.84) at −1.15 eV. Within 1.5 eV of the Fermi level it is lowest (0.054) at +1.00 eV."]}, "run_times": {"this_property": ["Our DFT code, r²SCAN+rVV10 single point with density of states (6 atoms, 300 k-points, 1,944-point k-mesh for the density of states): 20 s on 16 vCPUs (AMD EPYC)."]}}